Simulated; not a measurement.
{"formula": "Fe3F8·2H2O", "space_group": "P-1", "property": "surface energy and band edges", "of": {"face": "(1 1 1)", "termination": "2 H, with O at 0.49 Å, half a plane of F at 0.69 Å and F at 2.23 Å beneath it as cut"}, "method": {"name": "r²SCAN+U (U = 2.5 eV on Fe) on a slab, with HSE06 for the band edges that are marked so", "program": "dft", "known_error": "Magnets with a gap are untested, and on ten faces of other crystals ionisation energies were on average 0.8 eV too low in r²SCAN and 0.4 eV off in HSE06, and up to 1.7 and 1.1 too low. No slab in those tests had a U."}, "notes": ["The slab was started in the crystal's magnetic order, and no other was tried at the face.", "The band edges are the crystal's own, and leave out the face's states in the gap.", "The moments are sizes, for each element's outermost atoms, however deep those lie. Each is within a sphere whose radius is about 0.4 of its atom's shortest bond, so a change in that bond at the face changes the value by that alone.", "The cut isn't flat, but goes round some atoms.", "In the slab's middle, the orbitals that have a U started from the crystal's own filling. Near its faces they went on from a thinner slab's, which had started from that too. The free atoms were slightly shaken. The outer ions' other fillings weren't searched, and one may lie lower.", "The slab is bare and stoichiometric. A learned potential (PET-OMat) chose its cut and starting positions, from which r²SCAN+U relaxed it, with its middle held. A reconstruction may have been missed.", "The remaining notes are on the crystal's structure and ground state.", "The crystal's structure is within 0.1 Å of space group C2/m.", "In our tests on five chlorides and bromides, the gap in r²SCAN with a U was up to 1.5 eV too narrow. We have tested no fluoride, whose gap may be several eV too narrow.", "r²SCAN+U can choose the wrong magnetic order, or give one to a crystal that really has none.", "With a U, an order of the d orbitals can distort a crystal far more than it really does."], "caution": "Some of these results are doubtful; see the notes after them.", "values": {"surface_energy_J_per_m2": 0.43, "ionisation_energy_eV": 5.57, "electron_affinity_eV": 4.82, "ionisation_energy_hse06_eV": 5.82, "electron_affinity_hse06_eV": 4.5, "gap_at_face_eV": 0.51, "empty_surface_states_below_conduction_bottom_eV": 0.24, "tensile_surface_stress_averaged_over_directions_N_per_m": 0.6, "outer_atoms_move_out_from_slab_middle_A": {"H": {"least": -0.46, "greatest": 0.01}}, "moment_within_spheres_of_topmost_atoms_μB": {"Fe": {"least": 3.52, "greatest": 3.99}}, "their_moment_within_spheres_in_the_crystal_μB": {"Fe": {"least": 3.51, "greatest": 4.07}}}, "structure": {"cell": {"a": 5.297, "b": 5.3, "c": 7.389, "alpha": 71.39, "beta": 71.06, "gamma": 89.12}, "sites": [["Fe", "1a", 0, 0, 0], ["Fe", "1e", 0.5, 0.5, 0], ["Fe", "1f", 0.5, 0, 0.5], ["O", "2i", 0.2507, 0.7531, 0.4428], ["H", "2i", 0.1084, 0.8192, 0.3895], ["H", "2i", 0.3149, 0.6068, 0.3929], ["F", "2i", 0.1636, 0.0643, 0.7126], ["F", "2i", 0.1728, 0.6738, 0.0612], ["F", "2i", 0.3035, 0.1938, 0.0023], ["F", "2i", 0.4347, 0.3437, 0.2873]], "relaxed_in": "r²SCAN+U (U = 2.5 eV on Fe)", "starting_structure": "a measured one from the Crystallography Open Database", "slab": {"atoms": 85, "thickness_A": 18.8, "surface_cell": {"a": 7.44, "b": 7.57, "gamma": 60.8}}}, "ground_state": {"method": "r²SCAN+U", "program": "dft", "energy_above_hull_meV_per_atom": 0, "magnetic_order": "ferrimagnetic", "kind_of_order_is_decided_in_this_method": false}, "notes_on_the_results": {"notes": ["Those differ slightly, which adds to the error of any difference between the runs, and can by itself fail a check.", "Relaxing moves H atoms by up to 1.0 Å, so the values are of a face that has rearranged, and may no longer end as it was cut.", "In HSE06 the crystal and the slab may have their open shells in different states, so its band edges are less sure.", "The cut breaks 4.1 Fe–F (1.93 Å) bonds per nm², besides 8.1 H–F (1.82 to 1.85 Å) contacts, for the two new faces together.", "The remaining notes are on the crystal's structure and ground state.", "The crystal's relaxation began in space group C2/m with 17 atoms in the primitive cell, and didn't keep that symmetry.", "The magnetic order is undecided, since the lowest states are too close to rank with confidence."]}, "run_times": {"this_property": ["The learned potential PET-OMat, first guess at the structure, which DFT may not use (17 atoms): 10 s on 4 vCPUs (Intel Xeon).", "The learned potential PET-OMat, screening and relaxations of candidate slabs, 3 runs (at most 96 atoms): from 2.0 min (1 face) to 9.0 min (14 faces) on 16 vCPUs, summing to 14 min.", "r²SCAN+U relaxation in a fixed cell, 10 runs (spin-polarised): from 44 s (17 atoms, 144 k-points, 5 steps) to 24 min (85 atoms, 35 k-points, cell with vacuum, 9 steps) on 16 vCPUs, summing to 57 min.", "r²SCAN+U single point, 14 runs (spin-polarised): from 14 s (17 atoms, 168 k-points) to 18 min (51 atoms, 88 k-points, cell with vacuum) on 16 vCPUs, summing to 53 min.", "r²SCAN+U single point with band energies, 4 runs (spin-polarised): from 12 s (17 atoms, 48 k-points, bands at 1 k-point) to 2.5 min (51 atoms, 36 k-points, bands at 38 k-points, cell with vacuum) on 16 vCPUs (AMD EPYC), summing to 5.5 min.", "HSE06 single point with band energies (17 atoms, 48 k-points, bands at 3 k-points, spin-polarised): 55 s on 16 vCPUs (AMD EPYC).", "HSE06 single point, with its SCF unconverged (51 atoms, 9 k-points, spin-polarised, cell with vacuum): 5.0 min on 16 vCPUs (AMD EPYC).", "HSE06 single point, 2 runs (51 atoms, spin-polarised, cell with vacuum): 79 min (9 k-points) and 7.7 h (12 k-points) on 16 vCPUs.", "r²SCAN+U single point, with its SCF unconverged, 2 runs (spin-polarised, cell with vacuum): 38 min (51 atoms, 121 k-points) and 92 min (85 atoms, 88 k-points) on 32 vCPUs (Intel Xeon).", "r²SCAN+U single point, with its SCF unconverged (85 atoms, 24 k-points, spin-polarised, cell with vacuum): 47 min on 16 vCPUs (AMD EPYC).", "r²SCAN+U single point, out of memory, 2 runs (spin-polarised, cell with vacuum): 9 s (51 atoms, 121 k-points) and 18 s (85 atoms, 88 k-points) on 32 vCPUs (Intel Xeon).", "r²SCAN+U single point, 3 runs (spin-polarised, cell with vacuum): from 32 min (51 atoms, 121 k-points) to 3.3 h (85 atoms, 24 k-points) on 32 vCPUs, summing to 5.4 h.", "r²SCAN+U relaxation in a fixed cell (34 atoms, 25 k-points, spin-polarised, cell with vacuum, 8 steps): 6.3 min on 16 vCPUs (AMD EPYC).", "Together these used 434 vCPU-hours.", "These runs were for 3 cuts of its faces together."]}}